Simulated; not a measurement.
{"formula": "PbWO4", "space_group": "I4_1/a", "property": "the cohesive energy, and the share of it that comes from correlation", "method": {"name": "AFQMC on cohesion, starting from the crystal as relaxed in r²SCAN", "program": "Our DFT code; VASP 6.6.1", "as_run": ["Our DFT code calculated the energy by auxiliary-field quantum Monte Carlo (AFQMC) for the structure that r²SCAN relaxed, in a supercell of 12 atoms at one k-point, with a basis made from PBEsol's orbitals. VASP carried it to the infinite crystal by the random-phase approximation (RPA) on Hartree–Fock orbitals."], "by_quantity": ["cohesive energy: AFQMC"], "in_general": "Auxiliary-field quantum Monte Carlo (AFQMC), without a constraint, in a supercell of up to 168 electrons, carried to the infinite crystal by Hartree–Fock and the random-phase approximation (RPA). It leaves out vibrations and spin–orbit coupling. Our DFT code does the random walk, with harder atomic datasets than a ground state's, at their own cutoff. VASP gives Hartree–Fock and the RPA. Our own scripts choose the supercells, extrapolate in the basis and the k-mesh, and add the parts.", "caveats": ["The error is judged from tests against measurements, the walk's noise and the supercell's shape."]}, "notes": ["Our DFT code calculated the energy by auxiliary-field quantum Monte Carlo (AFQMC) for the structure that r²SCAN relaxed, in a supercell of 12 atoms at one k-point, with a basis made from PBEsol's orbitals. VASP carried it to the infinite crystal by the random-phase approximation (RPA) on Hartree–Fock orbitals.", "The error is judged from tests against measurements, the walk's noise and the supercell's shape. Much of it cancels between two forms of one formula, whose corrections have differed by about 0.02 eV per atom in our runs. The walk had 286 orbitals, and was carried to a complete basis by walking with more for each electron in the same cell. The last part of that way is by a rule that we fitted on smaller crystals and free atoms. It adds 0.54 eV per atom to the crystal's energy, which the free atoms' calculated part largely cancels."], "caution": "Some of these results are doubtful; see the notes after them.", "structure": {"origin_choice": 2, "cell": {"a": 5.482, "c": 12.029}, "sites": [["Pb", "4a", 0, 0.25, 0.125], ["W", "4b", 0, 0.25, 0.625], ["O", "16f", 0.1412, 0.0182, 0.7073]], "relaxed_in": "r²SCAN", "starting_structure": "a measured one from the Crystallography Open Database"}, "values": {"cohesive_energy_by_AFQMC_in_eV_per_atom": 5.88, "correction_by_AFQMC_to_the_cohesive_energy_in_eV_per_atom": 0.1, "share_of_the_cohesive_energy_that_comes_from_correlation_in_%": 50}, "notes_on_the_results": {"notes": ["Cohesive energy by AFQMC: 5.88 ± 0.12 eV per atom, from free atoms that are calculated in the same way, without zero-point motion.", "r²SCAN itself gives 5.78 eV per atom, so the correction by AFQMC is 0.10 ± 0.12.", "That correction is no more than its error, so it doesn't settle whether the two methods disagree.", "On the same structure, Hartree–Fock gives 2.91 eV per atom, and with the RPA's correlation on its orbitals it gives 5.12. The walk adds 0.76 to that, since the RPA overstates the free atoms' correlation more than the crystal's. So correlation gives 50 ± 1% of the cohesive energy.", "All of these leave out spin–orbit coupling, which lowers a free atom of Pb or W. That would make a measured cohesive energy lower by up to 0.30 eV per atom, which the error doesn't include."], "on_the_method": {"uncertainty_of_the_calculation": {"cohesive energy": "0.12 eV per atom"}}}, "run_times": {"this_calculation": ["Our DFT code, PBEsol ground state (12 atoms, 18 k-points): 7 s on 4 vCPUs (Intel Xeon).", "Our DFT code, free-projection AFQMC energy with its PBEsol orbitals (12 atoms, 1 k-point, 88 correlated electrons, 286 orbitals, statistical error of 1.8 meV per atom): 21 min on 32 vCPUs (AMD EPYC).", "Our DFT code, free-projection AFQMC energy with its PBEsol orbitals (12 atoms, 1 k-point, 88 correlated electrons, 528 orbitals, statistical error of 1.4 meV per atom): 68 min on 60 vCPUs (AMD EPYC)."]}}